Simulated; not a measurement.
{"formula": "CeS", "space_group": "Fm-3m", "property": "the elastic constants, and the bulk, shear and Young's moduli", "method": {"name": "small strains, starting from the crystal as relaxed in r²SCAN+rVV10", "program": "our DFT code", "run_in": "r²SCAN+rVV10", "as_run": ["Our DFT code strained the relaxed crystal, in r²SCAN+rVV10."], "in_general": "The cell is strained slightly along each independent direction, its atoms are relaxed, and the elastic constants are read from the stresses, in the ground state's own method and magnetic order. The moduli are Hill's means for a dense polycrystal at 0 K. They say how a perfect crystal gives at first, and nothing of when it yields or breaks. Our DFT code, VASP or ABINIT gives the forces and stresses, and our own scripts fit the constants to them. Outside our DFT code they also relax the atoms, and they correct VASP's stress for its cutoff.", "caveats": ["The ground state's runs didn't search the filling of the open d or f shell, so a state of lower energy, perhaps with a gap, may have been missed."]}, "notes": ["Our DFT code strained the relaxed crystal, in r²SCAN+rVV10."], "caution": "Some of these results are doubtful; see the notes after them.", "structure": {"cell": {"a": 5.78}, "sites": [["Ce", "4a", 0, 0, 0], ["S", "4b", 0.5, 0.5, 0.5]], "relaxed_in": "r²SCAN+rVV10", "starting_structure": "a measured one from the Crystallography Open Database"}, "values": {"bulk_modulus_in_GPa": 78, "shear_modulus_in_GPa": 46, "Young's_modulus_in_GPa": 116}, "notes_on_the_results": {"notes": ["Elastic constants in GPa (atoms relaxed under strains of about 2%, averaged over magnetic domains): C₁₁ = 208, C₁₂ = 12.5, C₄₄ = 26.5.", "A polycrystal, by Hill's mean: bulk modulus 77.6 GPa, shear modulus 46.2 GPa, Young's modulus 116 GPa, Poisson's ratio 0.25. The crystal is so anisotropic that the mean is only a rough guide, since Reuss's and Voigt's bounds put the shear modulus between 37.4 and 55.0 GPa."]}, "run_times": {"this_calculation": ["Our DFT code, r²SCAN+rVV10 relaxation in a fixed cell for the elastic constants, 5 runs (8 atoms, 12×12×12 k-mesh, spin-polarised): from 35 s (1 step) to 2.5 min (3 steps) on 16 vCPUs (AMD EPYC), summing to 7.5 min."]}}